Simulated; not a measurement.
{"formula": "Hf4CoCu3", "space_group": "Pmm2", "property": "Bader charges", "method": {"name": "r²SCAN, with Bader's analysis of the density", "program": "our DFT code", "known_error": "In our tests on over 100 crystals, our DFT code's and VASP's mean charges of an element differed by 0.01 e in the median, and by about 0.3 e at most, in perchlorates, where our DFT code's match a calculation with all the electrons."}, "notes": ["Sites are numbered by element in the order of the structure's list, and are given only where an element's atoms differ by 0.05 e or more.", "A Bader charge is not an oxidation state: in a salt it's usually smaller, and in an alloy it also counts how the atoms share the space.", "Our own script averages the atoms' charges, and gives any maximum of the density on a bond between two like atoms of a non-metal or metalloid to those atoms.", "Electrons between the atoms, as in an electride, count as an atom's unless the density has a maximum there.", "The values leave out spin–orbit coupling.", "The remaining notes are on the crystal's structure and ground state.", "r²SCAN puts the magnetic metals Cr, Fe and Co too low in energy beside many of their compounds, so one that has been made can seem unstable, most of all where that element is among its competing phases.", "r²SCAN can give a metal moments that are too large, or that the real one lacks, and can choose the wrong order."], "structure": {"cell": {"a": 3.218, "b": 4.151, "c": 9.966}, "sites": [["Hf", "1a", 0, 0, 0], ["Hf", "1b", 0, 0.5, 0.3032], ["Hf", "1c", 0.5, 0, 0.5197], ["Hf", "1d", 0.5, 0.5, 0.7981], ["Co", "1a", 0, 0, 0.7385], ["Cu", "1b", 0, 0.5, 0.5772], ["Cu", "1c", 0.5, 0, 0.2318], ["Cu", "1d", 0.5, 0.5, 0.0794]], "relaxed_in": "r²SCAN", "starting_structure": "a calculated one from the Alexandria database"}, "values": {"mean_charges_e": {"Hf": 1.38, "Co": -1.52, "Cu": -1.34}, "charges_of_unlike_sites_e": {"Hf1": 1.35, "Hf2": 1.36, "Hf3": 1.41, "Hf4": 1.41, "Cu1": -1.4, "Cu2": -1.3, "Cu3": -1.31}, "mean_basin_volumes_Å3": {"Hf": 15.2, "Co": 18.1, "Cu": 18.0}}, "ground_state": {"method": "r²SCAN", "program": "our DFT code", "energy_above_hull_meV_per_atom": 61, "magnetic_order": "antiferromagnetic"}, "run_times": {"this_property": ["Our DFT code, r²SCAN single point with Bader charges, 2 runs (16 atoms, 336 k-points, spin-polarised): 3.5 to 17 min each on 16 vCPUs (Intel Xeon)."]}}